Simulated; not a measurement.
{"formula": "La3AgGa", "space_group": "Cmcm", "property": "relaxed structure and formation energy", "method": {"name": "r²SCAN", "program": "dft", "known_error": "On alloys and other crystals with few anions or none in our tests, it missed measured formation enthalpies by 0.05 eV per atom and volumes by 1.5% on average. Its competing phases and elements may have used any of our builds. Put on one zero, their energies agreed within 0.13 meV per atom in nine of ten, but about one magnetic run in fifty ended in another state."}, "notes": ["The hull is built from a list of measured and predicted phases of these elements, in the same method. Most of those were relaxed by a learned potential and then loosely by DFT, which in a few left the potential's cell as it was.", "In our tests the cohesive energies of 22 transition metals missed by 0.4 eV per atom on average, and a compound carries its elements' errors in proportion.", "The states at the Fermi level are averaged over about 0.1 eV.", "A label such as La1 counts that element's sites, in the structure's order.", "The formation energy is relative to double hcp La, fcc Ag and α-Ga.", "Our list of phases has no other structure of this formula, so none was compared.", "r²SCAN can give a metal moments that are too large, or that the real one lacks, and can choose the wrong order."], "caution": "Some of these results are doubtful; see the notes after them.", "values": {"formation_energy_eV_per_atom": -0.361, "energy_above_hull_meV_per_atom": 45, "cohesive_energy_eV_per_atom": 3.86, "band_gap_eV": 0.0, "states_at_fermi_level_per_eV_per_atom": 0.88, "unenhanced_sommerfeld_coefficient_mJ_per_K2_per_mol_of_atoms": 2.07, "density_g_per_cm3": 6.64, "volume_Å3_per_atom": 29.71, "magnetic_order": "ferromagnetic", "kind_of_order_is_decided_in_this_method": false, "net_moment_μB_per_formula_unit": 1.56, "dimensions_of_bonding": 3, "is_polar": false, "nearest_neighbours_Å": {"La–Ag": 3.21, "La–Ga": 3.24}, "neighbours": {"La1": "2 Ag at 3.25 Å, 2 Ga at 3.26 Å and 9 La at 3.71 to 3.84 Å", "La2": "4 Ga (2 at 3.31 and 2 at 3.33 Å), 4 Ag (2 at 3.34 and 2 at 3.35 Å) and 6 La (1 at 3.68, 1 at 3.71 and 4 at 3.84 Å)", "La3": "2 Ag at 3.21 Å, 2 Ga at 3.24 Å and 9 La at 3.68 to 3.85 Å", "Ag": "8 La at 3.21 to 3.35 Å", "Ga": "8 La at 3.24 to 3.33 Å [cube]"}, "shortest_distances_of_other_pairs_Å": {"Ag–Ga": 3.84}, "lowest_mixture_of_other_formulas": [{"formula": "La5Ga3", "space_group": "P4/ncc", "share_of_atoms": 0.4, "formation_energy_eV_per_atom": -0.557, "structure_is_from": "the Materials Project"}, {"formula": "LaAg", "space_group": "Pnma", "share_of_atoms": 0.4, "formation_energy_eV_per_atom": -0.268, "structure_is_by_analogy": true}, {"formula": "La3Ga", "space_group": "P2_1/c", "share_of_atoms": 0.2, "formation_energy_eV_per_atom": -0.38, "structure_is_from": "our own calculations"}], "energy_above_that_mixture_meV_per_atom": 45}, "structure": {"cell": {"a": 5.444, "b": 20.122, "c": 5.424}, "sites": [["La", "4c", 0, 0.0651, 0.25], ["La", "4c", 0, 0.2494, 0.25], ["La", "4c", 0, 0.4321, 0.25], ["Ag", "4c", 0, 0.6529, 0.25], ["Ga", "4c", 0, 0.845, 0.25]], "relaxed_in": "r²SCAN", "before_relaxation": {"source": "a calculated one from the Alexandria database", "space_group": "Cmcm", "cell": {"a": 5.452, "b": 19.626, "c": 5.457}, "sites": [["La", "4c", 0, 0.0595, 0.25], ["La", "4c", 0, 0.2473, 0.25], ["La", "4c", 0, 0.431, 0.25], ["Ag", "4c", 0, 0.6531, 0.25], ["Ga", "4c", 0, 0.8481, 0.25]]}}, "notes_on_the_results": {"notes": ["DFT reaches this structure both by itself and after a learned potential has taken the relaxation's first steps. No distortion of lower symmetry was looked for, except any that an order of spins or orbitals brings, so the crystal may be unstable against one.", "The magnetic order is undecided, since the lowest states are too close to rank with confidence."]}, "run_times": {"relaxation_and_ground_state": ["The learned potential PET-MAD, first guess at the structure, which DFT may not use (10 atoms): 15 s on 4 vCPUs (AMD EPYC).", "r²SCAN single point, 9 runs (10 atoms): from 20 s (144 k-points, light settings) to 2.3 min (144 k-points, spin-polarised, light settings) on 4 vCPUs, summing to 8.4 min.", "r²SCAN single point, 19 runs (spin-polarised): from 15 s (10 atoms, 192 k-points, light settings) to 2.5 min (20 atoms, 192 k-points) on 16 vCPUs, summing to 23 min.", "r²SCAN relaxation, 3 runs (spin-polarised): from 24 s (10 atoms, 75 k-points, 6 steps) to 5.1 min (20 atoms, 192 k-points, 5 steps) on 16 vCPUs (AMD EPYC), summing to 6.1 min.", "r²SCAN single point with band energies (10 atoms, 384 k-points, bands at 147 k-points, spin-polarised): 48 s on 16 vCPUs (AMD EPYC).", "Together these used 8.6 vCPU-hours."]}}